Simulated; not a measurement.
{"formula": "Cu2InAlTe4", "space_group": "I-42m", "property": "doping limits", "method": {"name": "r²SCAN+rVV10 supercells of the charged native defects, at one k-point, corrected for their size, and set against HSE06's band edges", "program": "VASP 6.6.1, with our DFT code for the band edges and the permittivity, and pydefect 0.10.1 for the correction", "known_error": "Where two crystals' limits differed by 0.75 eV or more, the one with the lower value had reached the higher measured carrier density in 26 of 26 p-type pairs, mostly against three oxides, and 36 of 47 n-type ones, and in wide gaps the limits can be too hopeful by 0.7 eV or more."}, "notes": ["A limit is the Fermi level at which the first of these native defects costs nothing, and says nothing of whether a dopant dissolves or is shallow.", "The remaining notes are on the crystal's structure and ground state.", "r²SCAN+rVV10 puts Cu's and Ag's filled d levels too high, so such a compound's gap is typically 0.6 to 1.1 eV too narrow, and can close.", "With spin–orbit coupling a gap in r²SCAN+rVV10 is usually too narrow, so it needn't be nearer the real one than the gap without."], "caution": "Some of these results are doubtful; see the notes after them.", "values": {"host_band_gap_eV": 1.19, "p_type_limit_above_valence_band_eV": -0.27, "n_type_limit_below_conduction_band_eV": 0.44, "growth_for_these_limits": "the best for each doping"}, "structure": {"cell": {"a": 6.1, "c": 12.197}, "sites": [["Cu", "4d", 0, 0.5, 0.25], ["In", "2a", 0, 0, 0], ["Al", "2b", 0, 0, 0.5], ["Te", "8i", 0.2372, 0.2372, 0.3638]], "relaxed_in": "r²SCAN+rVV10", "starting_structure": "a calculated one from the Alexandria database"}, "ground_state": {"method": "r²SCAN+rVV10", "program": "our DFT code", "energy_above_hull_meV_per_atom": 3, "magnetic_order": "none"}, "notes_on_the_results": {"notes": ["The limits are from vacancies of Cu, In, Al and Te; interstitial Cu, In, Al and Te; the antisites Te on Cu, Te on Al, Te on In, Cu on Te, Al on Te, Al on Cu, In on Te, In on Cu, Cu on Al, Cu on In and In on Al. Net charges are in brackets, with any spin. With its electrons paired, each is taken at its usual charges, or, if it has none, at growing charges of both signs, up to one that is too great for it, and beyond 4 only as far as its ions' full charges lead. Unpaired electrons are tried where one of those states has a level for them. A listed state needn't be the defect's stable one anywhere in the gap, and at a high charge may include carriers that the host traps beside it. The supercell has 48 atoms, and its images lie 11.4 Å apart. There, at one mean-value k-point, away from Γ, VASP relaxed 74 defect structures with PBEsol, and then, with r²SCAN+rVV10, each defect's best at each charge that it held. A relaxation stops, often at its first step in the second functional, once it is predicted to gain under 4 meV more in the first or 8 meV in the second, and that gain is counted. One that runs out of steps may have up to 50 meV left. The size correction (after Kumagai and Oba) uses a static permittivity of 11.5 to 12.0 by axis.", "Aligned by the mean electrostatic potential, HSE06's valence-band top lies 0.45 eV below r²SCAN+rVV10's, and its conduction-band bottom 0.09 eV above r²SCAN+rVV10's, whose gap is 0.65 eV with the supercell's settings. These values leave out spin–orbit coupling, which narrows the ground state's gap by 0.16 eV. The chemical potentials are bounded by the crystal's competing phases, calculated in our DFT code with r²SCAN+rVV10 at 0 K. Any lower form of its own formula is ignored. These energies put the crystal 3 meV per atom above its competing phases of other formulas, which is within the functional's error, so it is taken as level with them, which narrows the chemical potentials' range or fixes them.", "p-type limit: −0.27 eV, counted from the valence-band top into the gap, and so inside the band. Only with the Fermi level there would In on Cu (2+) cost nothing. By HSE06's edges that is too near the edge to tell whether p-type doping is hindered. This is with chemical potentials, counted from the elements at 0 K, of −0.14 eV for Cu, −1.19 eV for In, −1.45 eV for Al and 0.00 eV for Te, in equilibrium with elemental Te, solid CuAlTe₂ from the Materials Project, solid CuInTe₂ from the Materials Project and solid CuTe from the Materials Project.", "In that growth, with the Fermi level at the valence-band top, the formation energies, in the order in which the donors would pin it, are 0.55 eV for In on Cu (2+), 0.58 eV for Al on Cu (2+), 0.75 eV for interstitial Cu (+), 2.30 eV for Te on Cu (3+), 2.63 eV for interstitial Al (3+), 0.94 eV for Te on In (+), 0.99 eV for Te on Al (+), 3.65 eV for interstitial In (3+), 2.75 eV for the Te vacancy (2+), 3.01 eV for interstitial Al (2+, spin 1/2), 3.34 eV for interstitial In (2+, spin 1/2), 1.70 eV for Te on Cu (+), 5.49 eV for Al on Te (3+), 2.83 eV for In on Te (+), 3.18 eV for interstitial In (+), 3.72 eV for Cu on Te (+) and 4.59 eV for Al on Te (+). Where a defect costs more at a greater charge, by these energies it never takes that charge with the Fermi level in the gap. In on Cu (2+) has 4 Te at 2.78 Å, where Cu had 4 Te at 2.57 Å.", "n-type limit: 0.44 eV, counted from the conduction-band bottom into the gap. With the Fermi level there, the Cu vacancy (−) costs nothing. This is with chemical potentials, counted from the elements at 0 K, of 0.00 eV for Cu, −0.94 eV for In, −1.20 eV for Al and −0.19 eV for Te, in equilibrium with elemental Cu, solid CuAlTe₂ from the Materials Project, solid CuInTe₂ from the Materials Project and solid Cu₇Te₄ from OQMD.", "In that growth, with the Fermi level at the conduction-band bottom, the formation energies, in the order in which the acceptors would pin it, are −0.44 eV for the Cu vacancy (−), −0.71 eV for Cu on Al (2−), −0.65 eV for Cu on In (2−), −0.02 eV for Cu on Al (−, spin 1/2), 0.01 eV for the Al vacancy (3−), 0.05 eV for the In vacancy (3−), 0.09 eV for Cu on In (−, spin 1/2), 0.46 eV for the Al vacancy (2−, spin 1/2), 0.55 eV for the In vacancy (2−, spin 1/2), 3.02 eV for Cu on Te (3−), 2.47 eV for the Te vacancy (2−), 2.68 eV for interstitial Te (2−), 4.57 eV for Al on Te (3−), 3.75 eV for Al on Te (2−, spin 1/2), 2.28 eV for the Te vacancy (−, spin 1/2), 2.55 eV for Cu on Te (−), 2.60 eV for interstitial Te (−, spin 1/2), 2.72 eV for In on Te (−) and 3.33 eV for Al on Te (−). Where a defect costs more at a greater charge, by these energies it never takes that charge with the Fermi level in the gap. Around the Cu vacancy (−), its 4 nearest Te (at first 2.57 Å away) move about 0.1 Å inwards.", "The Te vacancy (+), Te on Cu (2+), Te on Al (3+), Te on Al (2+), Te on In (3+), Te on In (2+), Cu on Te (3+), Cu on Te (2+), Al on Te (5+), Al on Te (2+), Al on Te (4+), In on Te (3+) and In on Te (2+) are left out, since each doesn't hold that charge here, and takes electrons from the valence band or from distant atoms. Cu on Te (4−), In on Te (3−), In on Te (2−), In on Al (2−) and In on Al (−) are left out, since each doesn't hold that charge here, and gives electrons to the conduction band or to distant atoms. Whether a defect holds a charge was tested only in PBEsol or r²SCAN, so a state that is left out might be held with the Fermi level between r²SCAN's band edge and HSE06's. The p-type limit lies beyond r²SCAN's own band edge, so such a state could pin the Fermi level sooner. A hole or an electron in a wide orbital that is made of a band's own states is taken to move with that band's edge from r²SCAN to HSE06. The formation energies above include that change, which is 0.90 eV for interstitial In (3+), 0.45 eV for interstitial In (2+, spin 1/2), 0.90 eV for Cu on Te (+), 0.90 eV for Al on Te (+), 0.90 eV for Al on Te (3+), 0.45 eV for the Al vacancy (2−, spin 1/2), 0.45 eV for the In vacancy (2−, spin 1/2), 0.45 eV for Cu on Al (−, spin 1/2), 0.45 eV for Cu on In (−, spin 1/2), 0.19 eV for Al on Te (3−) and 0.09 eV for Al on Te (2−, spin 1/2)."]}, "run_times": {"this_property": ["Our DFT code, r²SCAN single point, 2 runs (8 atoms): 9 s (75 k-points) and 13 s (200 k-points) on 4 vCPUs (AMD EPYC).", "Our DFT code, r²SCAN single point with band energies, 3 runs (8 atoms): from 9 s (5×5×5 k-mesh, bands at 7 k-points) to 28 s (5×5×5 k-mesh, bands at 70 k-points) on 4 vCPUs, summing to 46 s.", "Our DFT code, HSE06 single point with band energies (8 atoms, 75 k-points, bands at 2 k-points): 67 s on 16 vCPUs (AMD EPYC).", "Our DFT code, r²SCAN DFPT Γ-point phonons, permittivity and Born charges with their ground state (8 atoms, 200 k-points, further k-points of its own for the field's response): 75 s on 16 vCPUs (AMD EPYC).", "pydefect, finite-size charge corrections, 111 runs: 2 to 6 s each on 4 vCPUs, summing to 4.4 min.", "Its runs, timed or not, include those on the perfect crystal, and any on an element, but not those behind its hull of competing phases."]}}